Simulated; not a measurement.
{"formula": "MnNbF6", "space_group": "Fm-3m", "property": "band gap", "method": {"name": "HSE06, without phonons or spin–orbit coupling", "program": "dft", "known_error": "In our tests on 44 magnetic insulators of 3d metals, HSE06 missed the measured gap, mostly an edge of absorption, by 0.7 eV on average, and was usually too wide."}, "notes": ["Whether the gap is direct is judged in the zone of the magnetic cell, which is twice as large as the crystal's primitive cell and folds its bands.", "An atomic sphere holds only a third to three quarters of a 4d or 5d ion's spin.", "The remaining notes are on the crystal's structure and ground state.", "r²SCAN+U can choose the wrong magnetic order, or give one to a crystal that really has none."], "caution": "The crystal's structure or ground state is in some doubt; see the notes after the results.", "structure": {"cell": {"a": 8.187}, "sites": [["Mn", "4a", 0, 0, 0], ["Nb", "4b", 0.5, 0.5, 0.5], ["F", "24e", 0.2576, 0, 0]], "relaxed_in": "r²SCAN+U (U = 1.7 eV on Mn)", "starting_structure": "a calculated one from the Materials Cloud three-dimensional crystals database, as copied in the data set Massive Atomic Diversity"}, "values": {"band_gap_eV": 2.26, "gap_type": "indirect, but nearly direct", "least_direct_gap_eV": 2.27, "sizes_of_the_largest_moments_within_atomic_spheres_μB": {"Mn": 4.26, "Nb": 0.48}}, "ground_state": {"method": "r²SCAN+U", "program": "dft", "energy_above_hull_meV_per_atom": 7, "band_gap_eV": 0.68, "magnetic_order": "antiferromagnetic"}, "notes_on_the_results": {"notes": ["The remaining notes are on the crystal's structure and ground state.", "The crystal lies 7 meV per atom above another structure of this formula, a measured one (COD 1507759) in space group R-3.", "A distortion to a lower symmetry shifts atoms by up to 0.05 Å, which is averaged out in the structure that is given."]}, "run_times": {"this_property": ["HSE06 single point (16 atoms, 32 k-points, spin-polarised): 60 s on 16 vCPUs (AMD EPYC)."]}}